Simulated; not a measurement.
{"material": "amorphous Cu₂₅Nb₁₈.₈Ni₁₈.₈Ti₁₈.₈Zr₁₈.₈", "nominal_atomic_percent": {"Cu": 25.0, "Nb": 18.8, "Ni": 18.8, "Ti": 18.8, "Zr": 18.8}, "how_its_cells_were_made": "The learned potential PET-MAD-S 1.6 cooled 6 melts of about 101 atoms (starting temperature 1900 to 2200 K) at 15 to 17 K/ps, with its pressure corrected to DFT's, to 45% of their starting temperature, and then to 300 K in a few ps. VASP, in r²SCAN at one k-point, without spin, then relaxed each glass's atoms and volume at 0 K. So fast a quench leaves more disorder than a real glass has, and the composition may really crystallise or unmix.", "cell": "Number 6 of 6. One cell's values scatter about the glass's.", "atoms_in_the_cell": {"Cu": 27, "Nb": 19, "Ni": 19, "Ti": 19, "Zr": 19}, "structure": {"method": "A learned potential's quench, relaxed in r²SCAN by VASP.", "cubic_cell_side_angstrom": 11.738, "positions_angstrom": {"Cu": [[10.86, 9.06, 10.62], [0.4, 8.9, 8.17], [10.16, 9.38, 6.59], [0.97, 7.57, 3.98], [10.8, 11.51, 3.91], [2.91, 4.22, 6.94], [7.35, 9.1, 1.88], [6.99, 1.55, 1.9], [7.14, 0.56, 5.64], [6.89, 2.59, 4.32], [4.97, 9.27, 1.94], [6.27, 8.71, 11.46], [1.01, 9.24, 0.47], [2.49, 2.65, 5.1], [10.87, 2.45, 7.72], [3.02, 5.9, 0.48], [8.18, 11.23, 1.96], [4.61, 3.8, 4.39], [4.29, 2.56, 9.35], [10.76, 8.8, 4.06], [9.86, 0.28, 6.22], [6.22, 10.78, 3.4], [10.5, 11.54, 11.04], [2.19, 2.76, 10.75], [8.55, 0.97, 3.78], [0.49, 1.14, 6.07], [2.67, 4.88, 9.55]], "Nb": [[2.67, 6.74, 7.46], [6.22, 8.13, 4.45], [2.97, 9.47, 8.31], [0.29, 4.9, 8.44], [9.15, 1.46, 9.48], [3.89, 1.79, 0.84], [5.45, 10.09, 9.35], [7.38, 5.95, 7.42], [3.48, 9.44, 11.26], [8.03, 10.73, 7.76], [3.37, 8.17, 5.26], [11.23, 3.01, 10.63], [8.62, 5.62, 1.38], [0.13, 6.92, 6.5], [2.93, 3.68, 2.21], [3.47, 10.26, 3.87], [8.45, 3.27, 11.68], [8.3, 10.23, 10.27], [9.78, 4.84, 6.72]], "Ni": [[1.14, 10.35, 10.04], [1.29, 5.68, 2.33], [6.54, 4.07, 6.25], [9.3, 4.19, 9.06], [0.98, 9.94, 2.82], [4.02, 0.34, 8.07], [0.44, 1.02, 9.61], [7.12, 8.09, 9.24], [6.14, 2.23, 11.2], [7.51, 8.59, 6.81], [4.04, 5.91, 3.18], [8.75, 3.32, 2.66], [3.21, 11.02, 1.51], [0.49, 3.96, 6.07], [0.7, 3.53, 3.52], [8.14, 0.69, 11.59], [0.93, 2.62, 1.18], [0.91, 4.94, 11.55], [1.5, 11.46, 7.9]], "Ti": [[10.82, 5.62, 4.04], [2.04, 5.33, 4.71], [5.25, 7.93, 7.39], [11.37, 7.16, 1.39], [10.99, 4.25, 1.59], [3.27, 0.27, 10.19], [10.28, 5.64, 10.79], [6.41, 0.81, 9.08], [2.93, 0.23, 5.96], [8.19, 2.34, 6.92], [4.92, 5.96, 5.52], [8.83, 7.91, 0.0], [6.92, 3.42, 9.04], [4.93, 5.15, 8.24], [8.9, 7.56, 2.94], [10.83, 11.04, 8.5], [9.04, 7.28, 5.55], [4.68, 4.3, 11.14], [1.89, 2.21, 8.07]], "Zr": [[4.99, 2.24, 6.7], [7.76, 5.11, 4.25], [10.12, 1.43, 1.54], [5.83, 6.77, 1.54], [1.13, 0.28, 0.32], [5.95, 3.87, 1.95], [1.49, 0.87, 3.32], [0.79, 10.08, 5.63], [4.65, 1.14, 3.65], [1.23, 7.27, 10.26], [9.65, 7.6, 8.58], [8.45, 10.11, 4.63], [10.39, 10.0, 1.57], [7.22, 5.81, 10.48], [5.39, 10.56, 6.25], [4.43, 7.18, 10.16], [2.69, 7.95, 2.09], [5.81, 11.34, 0.39], [10.41, 2.62, 4.71]]}}, "density": {"method": "The volume that VASP's r²SCAN gave after the learned potential's quench.", "known_error": "Against 31 measured amorphous metals it was 3% high on average, and its root-mean-square error in a change was 9%.", "g_per_cm3": 7.43}, "resistivity": {"method": "Calculated by the Kubo–Greenwood formula, in r²SCAN without spin, by our plane-wave PAW DFT code, at 500 eV on a shifted 3×3×3 mesh. The formula's delta function is broadened to a half-width of 0.1 eV at 1/e of its height. The conductivity is averaged over the axes. The structure is VASP's relaxed one, with no thermal motion, so the temperature enters only by the Fermi function. Spin–orbit coupling, localisation beyond the cell, and a real sample's impurities, voids and surfaces are left out.", "known_error": "It narrowly missed our bar on 93 measured amorphous metals with under 40% of Mn, Fe and Co. It was about 10% low on average, and the root-mean-square error of the logarithm was 26% (32% among films), against 53% for one constant. By a split made afterwards, the 71 that are based on transition metals give 21% against 28%, with 83% of clearly different pairs in the right order, where our bar is 85%. All ten that measure over 300 µΩ cm came out at 0.4 to 0.7 of that. Only one of the 93 held nitrogen, and none was a boride or phosphide of an early transition metal.", "at_300_k_microohm_cm": 160.0, "at_other_broadenings_microohm_cm": {"0.05 eV": 168.0, "0.2 eV": 156.0, "0.4 eV": 153.0}, "notes_on_the_results": {"cautions": ["Among the checked alloys that were calculated at 100 to 200 µΩ cm, one constant did as well as this method (22%), so a small difference from another such alloy may not be real."]}}, "density_of_states": {"method": "Our sums over the same levels, in r²SCAN without spin, by our plane-wave PAW DFT code, each broadened by exp(−x²/s²) with s = 0.15 eV, and counting both spins.", "known_error": "It wasn't checked against measurements. A measured Sommerfeld coefficient is larger than the bare one, by the electrons' coupling to vibrations and spins.", "at_the_fermi_level_per_ev_and_atom": 0.88}, "run_times": ["r²SCAN ground state and Kubo–Greenwood sums in our DFT code (103 atoms): 445 s on 16 vCPUs (AMD EPYC)."]}